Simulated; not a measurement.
{"formula": "W2CoIr", "space_group": "P4/mmm", "property": "relaxed structure and formation energy", "method": {"name": "r²SCAN", "program": "dft", "known_error": "On magnetic metals in our tests, it missed measured formation enthalpies by 0.08 eV per atom and volumes by 2% on average. Its competing phases and elements may have used any of our builds. Put on one zero, their energies agreed within 0.13 meV per atom in nine of ten, but about one magnetic run in fifty ended in another state."}, "notes": ["A learned potential took the relaxation's first steps, and DFT finished it. No distortion of lower symmetry was looked for, except any that an order of spins or orbitals brings, so the crystal may be unstable against one.", "The values with spin–orbit coupling rest on a further run, with no atom moved and the spins started along c. All the others leave it out.", "The hull is built from a list of measured and predicted phases of these elements, in the same method. Most of those were relaxed by a learned potential and then loosely by DFT, which in a few left the potential's cell as it was.", "In our tests the cohesive energies of 22 transition metals missed by 0.4 eV per atom on average, and a compound carries its elements' errors in proportion.", "The states at the Fermi level are averaged over about 0.1 eV.", "The formation energy is relative to bcc W, ferromagnetic fcc Co (lower in r²SCAN than its usual form) and fcc Ir.", "Our list of phases has no other structure of this formula, so none was compared.", "r²SCAN puts the magnetic metals Cr, Fe and Co too low in energy beside many of their compounds, so one that has been made can seem unstable, most of all where that element is among its competing phases. In our tests, the formation energies of CoSb, Co₂P, Zr₂Co, HfCo₂, FeGe, FeSi and Cr₃Si lay about 0.1 to 0.2 eV per atom above measured ones, but those of Pt's alloys with Cr or Fe (CrPt₃, FePt, FePt₃ and Fe₃Pt) lay about as far below."], "caution": "Some of these results are doubtful; see the notes after them.", "structure": {"cell": {"a": 3.83, "c": 3.832}, "sites": [["W", "2e", 0, 0.5, 0.5], ["Co", "1a", 0, 0, 0], ["Ir", "1c", 0.5, 0.5, 0]], "relaxed_in": "r²SCAN", "before_relaxation": {"source": "a calculated one from the Alexandria database", "space_group": "P4/mmm", "cell": {"a": 3.845, "c": 3.859}, "sites": [["W", "2e", 0, 0.5, 0.5], ["Co", "1a", 0, 0, 0], ["Ir", "1c", 0.5, 0.5, 0]]}}, "values": {"formation_energy_eV_per_atom": -0.051, "energy_above_hull_meV_per_atom": 100, "cohesive_energy_eV_per_atom": 7.0, "band_gap_eV": 0.0, "states_at_fermi_level_per_eV_per_atom": 0.42, "unenhanced_sommerfeld_coefficient_mJ_per_K2_per_mol_of_atoms": 0.98, "density_g_per_cm3": 18.28, "volume_Å3_per_atom": 14.05, "magnetic_order": "antiferromagnetic", "kind_of_order_is_decided_in_this_method": true, "net_moment_μB_per_formula_unit": 0.0, "formation_energy_with_spin_orbit_eV_per_atom": -0.046, "band_gap_with_spin_orbit_eV": 0.0, "states_at_fermi_level_with_spin_orbit_per_eV_per_atom": 0.44, "dimensions_of_bonding": 3, "is_polar": false, "nearest_neighbours_Å": {"Co–Ir": 2.71, "W–W": 2.71}, "neighbours": {"W": "4 W at 2.71 Å, 4 Co at 2.71 Å and 4 Ir at 2.71 Å [cuboctahedron]", "Co": "4 Ir at 2.71 Å and 8 W at 2.71 Å [cuboctahedron]", "Ir": "4 Co at 2.71 Å and 8 W at 2.71 Å [cuboctahedron]"}, "shortest_distances_of_other_pairs_Å": {"Co–Co": 3.83, "Ir–Ir": 3.83}, "lowest_mixture_of_other_formulas": [{"formula": "WIr", "space_group": "Pmma", "share_of_atoms": 0.5, "formation_energy_eV_per_atom": -0.301, "structure_is_from": "the Materials Project"}, {"formula": "Co", "share_of_atoms": 0.25}, {"formula": "W", "share_of_atoms": 0.25}], "energy_above_that_mixture_meV_per_atom": 100}, "notes_on_the_results": {"notes": ["Only some starts reach its moments, and DFT often gives such a metal moments that the real one lacks, so this one's may not be real."]}, "run_times": {"relaxation_and_ground_state": ["The learned potential PET-OMat, first guess at the structure, which DFT may not use (4 atoms): 8 s on 4 vCPUs (Intel Xeon).", "r²SCAN single point, 15 runs: from 5 s (4 atoms, 600 k-points, light settings) to 30 s (8 atoms, 300 k-points, spin-polarised, light settings) on 4 vCPUs (Intel Xeon), summing to 3.1 min.", "r²SCAN relaxation, 4 runs (4 atoms, 640 k-points, spin-polarised): from 17 s to 23 s (both of those: 5 steps) on 4 vCPUs (Intel Xeon), summing to 78 s.", "r²SCAN relaxation, 4 runs (5 steps): from 6 s (4 atoms, 3,718 k-points) to 19 s (4 atoms, 3,718 k-points, spin-polarised) on 16 vCPUs, summing to 54 s.", "r²SCAN relaxation (8 atoms, 384 k-points, spin-polarised, 5 steps): 2.4 min on 16 vCPUs (Intel Xeon).", "r²SCAN single point, 2 runs (8 atoms, 810 k-points, spin-polarised): 33 to 34 s each on 16 vCPUs (AMD EPYC).", "r²SCAN single point with band energies (8 atoms, 810 k-points, bands at 175 k-points, spin-polarised): 21 s on 16 vCPUs (Intel Xeon).", "r²SCAN single point with density of states (8 atoms, 216 k-points, 1,728-point k-mesh for the density of states, spin-polarised): 16 s on 16 vCPUs (Intel Xeon).", "r²SCAN+SOC single point with density of states (8 atoms, 216 k-points, 1,728-point k-mesh for the density of states): 23 s on 16 vCPUs (AMD EPYC).", "Together these used 1.7 vCPU-hours."]}}